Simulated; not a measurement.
{"fragment": "COH", "formula": "CHO", "face": "Rh(100)", "about": "Part of a network of reactions for the thermal atomic layer deposition of Rh on itself. The slab was cut from the crystal at rev-vdW-DF2's lattice (a = 3.811 Å), and is 7.6 Å thick, with its lowest 60% of atoms held. In rev-vdW-DF2 its surface energy is 14% above that of the lowest face that was tried, (111). In rev-vdW-DF2's tests of this slab with Cl, CO and an adatom, a finer k-mesh than the energies' moved an energy of adsorption by up to 0.01 eV (0.6%), a wider cell (where the site was the same) by 0.007 eV (0.4%), and more held layers by 0.02 eV (1.1%), where the percentages are of those energies' mean size.", "method": "Plane-wave PAW DFT. rev-vdW-DF2 made the structures and vibrations, from starts that learned potentials proposed, and r²SCAN+rVV10, optB88-vdW and RPBE are single points on those structures. optB88-vdW is close kin to rev-vdW-DF2, so their agreement shows little, and RPBE has no dispersion, so it binds large fragments too weakly. A star marks what is adsorbed. Each fragment is alone in its cell on a clean face, where a film that grows is crowded and rough. Energies are electronic, with no zero-point energy unless they say so. The slab is Rh80, with its lowest 48 atoms held, in a cell of 1.16 nm² by 25 Å, with a dipole correction. Its k-mesh is 2×2 shifted for structures and 3×3 for energies, which are extrapolated from a Gaussian smearing of 0.2 eV. Each energy had a search for lower electronic states. rev-vdW-DF2's also tested for a magnet, and the other methods have spin only where it found one. Free molecules and solids were relaxed in rev-vdW-DF2 too, in cells and meshes of their own, and each method has one cutoff for them and the slab. Atoms count as bonded within 1.22 times the sum of their covalent radii plus 0.1 Å, and hollows of different stacking aren't told apart. Wavenumbers are with the slab held still, so by the reduced mass the stretch of a bond to one of its atoms is too low, by up to about half where that atom is much the lighter.", "search": "The learned potential PET-MAD relaxed 40 starts, which were made by docking it at random sites. It then tried 16 changes to the lowest. Another learned potential relaxed 96 more starts. DFT relaxed 2 of the proposed structures.", "known_errors": ["Against 9 binding energies of H, O and small molecules on Ru, Rh and Ir, derived from measurements, the mean absolute error was 0.33 eV (29% of the mean size) in rev-vdW-DF2, 0.49 (43%) in r²SCAN+rVV10, 0.33 (29%) in optB88-vdW and 0.29 (25%) in RPBE. In rev-vdW-DF2, all of them were too strong. RPBE's error is mostly that of NH₃ and two alkanes, which it binds too weakly or not at all. In rev-vdW-DF2, 7 differences between them of over 0.2 eV (0.61 on average) were 25% off, and 100% had the right sign. So rev-vdW-DF2 missed our pass mark (0.2 eV and 25%, with differences under 50% off and 85% right in sign). Trends between faces are barely tested. No measured case had a halogen, a precursor or a large ligand, or was on Mo or a compound.", "A random 75 early fragments were searched again, about three times as hard and from another seed. In rev-vdW-DF2 that found a state over 0.1 eV lower (3% of a mean formation energy) in 6 of them, by at most 0.8 eV. The larger ones among them had had about 50 to 65 starts on PET-MAD, where later ones have 112."], "first_starts_that_became_something_else_on_PET-MAD": {"CO* + H*": 5}, "formation_energy_eV": {"reaction": "CH4(g) + H2O(g) → COH* + 2.5 H2(g)", "rev-vdW-DF2": 0.75, "r²SCAN+rVV10": 0.79, "optB88-vdW": 0.82, "RPBE": 1.42, "range": "0.67 eV, 71% of their mean size (0.07 eV without RPBE)", "signs": "agree"}, "in_rev-vdW-DF2": {"bonded": "C to 4 Rh", "bonds_to_the_slab_Å": {"C1–Rh(s)": [2.11, 2.11, 2.13, 2.13]}, "own_bonds_Å": {"C1–O2": 1.36, "O2–H3": 0.98}, "bader_charge_e": -0.3, "bader_charges_e": {"C1": 0.19, "O2": -1.06, "H3": 0.57}, "work_function_eV": {"clean": 5.37, "with_it": 5.16}, "d_band_centre_of_the_bonded_atoms_when_clean_eV": -1.7, "largest_move_of_a_slab_atom_Å": 0.07, "wavenumbers_cm-1": "47 148 169 312 375 402 1054 1152 3539", "poses_and_their_eV_above_it_on_the_structures_mesh": [["C to 4 Rh", 0.0], ["C to 2 Rh", 0.35]], "structure_Å": "C1 0.00 0.00 1.04; O2 0.04 0.03 2.40; H3 -0.63 -0.58 2.77; Rh(s) -1.32 -1.32 0.05; Rh(s) -1.33 1.34 0.05; Rh(s) 1.34 -1.33 0.05; Rh(s) 1.32 1.32 0.06"}, "run_times": ["a search for a fragment's poses with the learned potential PET-MAD (83 atoms): 168 s on 16 vCPUs (Intel Xeon).", "relaxations with a learned potential, and not DFT (83 atoms): 9 s on one shared H100.", "rev-vdW-DF2 relaxation of a slab, 3 runs (80 to 83 atoms): 67 to 131 s each on 16 vCPUs (AMD EPYC, Intel Xeon).", "rev-vdW-DF2 single point on a slab, with a search for lower electronic states, 3 runs (80 to 83 atoms): 36 to 838 s each on 16 vCPUs (AMD EPYC, Intel Xeon).", "r²SCAN+rVV10 single point on a slab, with a search for lower electronic states, 2 runs (80 to 83 atoms): 157 to 296 s each on 16 vCPUs (AMD EPYC).", "optB88-vdW single point on a slab, with a search for lower electronic states, 2 runs (80 to 83 atoms): 85 to 129 s each on 16 vCPUs (AMD EPYC, Intel Xeon).", "RPBE single point on a slab, with a search for lower electronic states, 2 runs (80 to 83 atoms): 63 to 153 s each on 16 vCPUs (AMD EPYC, Intel Xeon).", "rev-vdW-DF2 force constants of an adsorbate by finite differences in the DFT code (83 atoms): 1,097 s on 16 vCPUs (Intel Xeon)."]}